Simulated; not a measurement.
{"formula": "CuZnSb2", "space_group": "Amm2", "property": "Bader charges", "method": {"name": "r²SCAN, with Bader's analysis of the density", "program": "our DFT code", "known_error": "In our tests on over 100 crystals, our DFT code's and VASP's mean charges of an element differed by 0.01 e in the median, and by about 0.3 e at most, in perchlorates, where our DFT code's match a calculation with all the electrons."}, "notes": ["A Bader charge is not an oxidation state: in a salt it's usually smaller, and in an alloy it also counts how the atoms share the space.", "Our own script averages the atoms' charges, and gives any maximum of the density on a bond between two like atoms of a non-metal or metalloid to those atoms.", "Electrons between the atoms, as in an electride, count as an atom's unless the density has a maximum there.", "The values leave out spin–orbit coupling."], "values": {"mean_charges_e": {"Cu": -0.04, "Zn": 0.22, "Sb": -0.09}, "mean_basin_volumes_Å3": {"Cu": 15.4, "Zn": 15.2, "Sb": 29.2}}, "structure": {"cell": {"a": 4.473, "b": 5.117, "c": 7.776}, "sites": [["Cu", "2a", 0, 0, 0], ["Zn", "2b", 0.5, 0, 0.1573], ["Sb", "2a", 0, 0, 0.3568], ["Sb", "2b", 0.5, 0, 0.8122]], "relaxed_in": "r²SCAN", "starting_structure": "a calculated one from the Alexandria database"}, "ground_state": {"method": "r²SCAN", "program": "our DFT code", "energy_above_hull_meV_per_atom": 129, "magnetic_order": "none"}, "run_times": {"this_property": ["Our DFT code, r²SCAN single point with Bader charges (4 atoms, 2,376 k-points): 79 s on 4 vCPUs (Intel Xeon)."]}}